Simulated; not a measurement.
{"formula": "InGe2SbTe5", "space_group": "P3m1", "property": "band gap", "method": {"name": "HSE06, without phonons or spin–orbit coupling, but for the values that name the coupling", "program": "dft", "known_error": "In our tests HSE06 closed several narrow gaps, of up to 0.3 eV, and an optical one of 0.75 eV. A zero can also be false where the real crystal has a lower symmetry."}, "notes": ["The calculation keeps the crystal's symmetry, so it could miss a gap that needs orbitals or charges to order, or atoms to pair."], "values": {"band_gap_eV": 0.0, "band_gap_with_spin_orbit_eV": 0.0}, "structure": {"cell": {"a": 4.204, "c": 17.484}, "sites": [["In", "1a", 0, 0, 0], ["Ge", "1b", "1/3", "2/3", 0.217], ["Ge", "1b", "1/3", "2/3", 0.5499], ["Sb", "1c", "2/3", "1/3", 0.774], ["Te", "1a", 0, 0, 0.2978], ["Te", "1a", 0, 0, 0.6736], ["Te", "1b", "1/3", "2/3", 0.8893], ["Te", "1c", "2/3", "1/3", 0.09], ["Te", "1c", "2/3", "1/3", 0.4694]], "relaxed_in": "r²SCAN+rVV10", "starting_structure": "a calculated one from the Materials Project"}, "ground_state": {"method": "r²SCAN+rVV10", "program": "dft", "energy_above_hull_meV_per_atom": 48, "band_gap_eV": 0.0, "band_gap_with_spin_orbit_eV": 0.0, "magnetic_order": "none"}, "notes_on_the_results": {"notes": ["When HSE06 is made self-consistent with spin–orbit coupling, there is still no gap."]}, "run_times": {"this_property": ["HSE06 single point with band energies (9 atoms, 98 k-points, bands at 10 k-points): 50 s on 16 vCPUs (AMD EPYC).", "r²SCAN+SOC single point with band energies (9 atoms, 144 k-points, with a search for the band edges over many further k-points): 22 s on 16 vCPUs (AMD EPYC).", "HSE06+SOC single point with band energies (9 atoms, 98 k-points, bands at 3 k-points): 6.6 min on 32 vCPUs (AMD EPYC).", "r²SCAN single point, 2 runs (9 atoms): 10 s (36 k-points) and 18 s (441 k-points) on 4 vCPUs.", "r²SCAN single point with band energies (9 atoms, 225 k-points, bands at 115 k-points): 13 s on 16 vCPUs (AMD EPYC).", "Together these used 3.9 vCPU-hours."]}}